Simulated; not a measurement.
{"series": "Si–Si + H₂O → Si–OH + H–Si, at the vacancy that O208 leaves in a stack of SiO₂ on Si(001) (model 3), and in stacks of the same bonding, by the channel's share of Ge", "what_changes": "the channel's share of Ge", "about": "These values are gathered from the members' own records, and the series may have further members that aren't given here. A pair of members is compared in the methods that have both. The methods disagree on it if two put it in opposite orders, each by more than any stated margin, and it's otherwise too close to tell if one is within that margin. Signs are counted likewise. A percentage is null where the mean size is within the margin. Agreement between methods doesn't show that they're right.", "quantities": [{"quantity": "the barrier from the start, in eV", "methods_and_checks": [{"for": ["0%: a vacancy of O, with Si"], "about": "Plane-wave PAW DFT, with waves that fade out about a cutoff of 510 eV and end at 561, the one k-point (¼, ¼, ¼) and 0.01 eV of Gaussian smearing. A learned potential proposed each route, and r²SCAN and HSE06 each relaxed its ends and its elastic band, unless a member's note says otherwise. The other hybrids are single points on HSE06's path, and the other functionals on r²SCAN's. Each member has its own lowest route, so the partner atoms can differ, as well as what the series changes. A route has a start and an end. Each is this route's own local minimum, with the reactants or the products side by side, and their lowest form can lie well under it. A site alone was relaxed once from the clean stack's structure, with no search for lower forms. Against 10 measured activation energies of H₂'s reaction with dangling bonds and of the H's loss, with zero-point terms, HSE06 was 0.35 eV off on average (16% of their size). That missed our marks, but beat predicting no change between like cases. The others' mean misses were: HISS 0.36 eV (17%), r²SCAN 0.39 eV (18%). At the Si and Ge of a channel, its barriers counted from H₂ in the gas were on average 0.33 eV too low (21%), and its energies to free an H atom 0.48 eV too high (18%). Some of the measured barriers count from H₂ dissolved in the oxide, which could move that first error by 0.1 eV (6%) either way. Those are all in Si, SiGe, SiC or SiO₂, and no other material's, passivant's or step's energy was checked. On SiO₂ on Si(001) (model 3): The disorder of so small a cell leaves a built-in field of about 0.5 V/nm in the film, in HSE06, which shifts its levels with depth."}, {"for": ["25%: a vacancy of O, with Si₀.₇₅Ge₀.₂₅"], "about": "Plane-wave PAW DFT, with waves that fade out about a cutoff of 510 eV and end at 561, the one k-point (¼, ¼, ¼) and 0.01 eV of Gaussian smearing. A learned potential proposed each route, and r²SCAN and HSE06 each relaxed its ends and its elastic band, unless a member's note says otherwise. The other hybrids are single points on HSE06's path, and the other functionals on r²SCAN's. Each member has its own lowest route, so the partner atoms can differ, as well as what the series changes. A route has a start and an end. Each is this route's own local minimum, with the reactants or the products side by side, and their lowest form can lie well under it. A site alone was relaxed once from the clean stack's structure, with no search for lower forms. Against 10 measured activation energies of H₂'s reaction with dangling bonds and of the H's loss, with zero-point terms, HSE06 was 0.35 eV off on average (16% of their size). That missed our marks, but beat predicting no change between like cases. The others' mean misses were: HISS 0.36 eV (17%), r²SCAN 0.39 eV (18%). At the Si and Ge of a channel, its barriers counted from H₂ in the gas were on average 0.33 eV too low (21%), and its energies to free an H atom 0.48 eV too high (18%). Some of the measured barriers count from H₂ dissolved in the oxide, which could move that first error by 0.1 eV (6%) either way. Those are all in Si, SiGe, SiC or SiO₂, and no other material's, passivant's or step's energy was checked. On SiO₂ on strained Si₀.₇₅Ge₀.₂₅(001): The disorder of so small a cell leaves a built-in field of about 0.5 V/nm in the film, in HSE06, which shifts its levels with depth. The alloy's order has two planes of pure Si and two of half Ge in turn, which a trend with depth will follow. The three planes beside interface 2 have no Ge."}, {"for": ["50%: a vacancy of O, with Si₀.₅Ge₀.₅"], "about": "Plane-wave PAW DFT, with waves that fade out about a cutoff of 510 eV and end at 561, the one k-point (¼, ¼, ¼) and 0.01 eV of Gaussian smearing. A learned potential proposed each route, and r²SCAN and HSE06 each relaxed its ends and its elastic band, unless a member's note says otherwise. The other hybrids are single points on HSE06's path, and the other functionals on r²SCAN's. Each member has its own lowest route, so the partner atoms can differ, as well as what the series changes. A route has a start and an end. Each is this route's own local minimum, with the reactants or the products side by side, and their lowest form can lie well under it. A site alone was relaxed once from the clean stack's structure, with no search for lower forms. Against 10 measured activation energies of H₂'s reaction with dangling bonds and of the H's loss, with zero-point terms, HSE06 was 0.35 eV off on average (16% of their size). That missed our marks, but beat predicting no change between like cases. The others' mean misses were: HISS 0.36 eV (17%), r²SCAN 0.39 eV (18%). At the Si and Ge of a channel, its barriers counted from H₂ in the gas were on average 0.33 eV too low (21%), and its energies to free an H atom 0.48 eV too high (18%). Some of the measured barriers count from H₂ dissolved in the oxide, which could move that first error by 0.1 eV (6%) either way. Those are all in Si, SiGe, SiC or SiO₂, and no other material's, passivant's or step's energy was checked. On SiO₂ on strained Si₀.₅Ge₀.₅(001): The disorder of so small a cell leaves a built-in field of about 0.5 V/nm in the film, in HSE06, which shifts its levels with depth."}], "members": [{"member": "0%: a vacancy of O, with Si", "note": "In HSE06 and r²SCAN the step between the relaxed ends differs from its name, as Si98–O209 is bonded at both ends. In r²SCAN another route's start, with the reactants placed otherwise, lies 0.17 eV under this one's, so the barrier from there is that much higher.", "HSE06": 0.32, "HISS": 0.3, "r²SCAN": 0.34, "r²SCAN+rVV10": 0.34, "RPBE": 0.47}, {"member": "25%: a vacancy of O, with Si₀.₇₅Ge₀.₂₅", "note": "In HSE06 and r²SCAN the step between the relaxed ends differs from its name, as Si98–O209 is bonded at both ends. In r²SCAN another route's start, with the reactants placed otherwise, lies 0.15 eV under this one's, so the barrier from there is that much higher.", "HSE06": 0.33, "HISS": 0.31, "r²SCAN": 0.35, "r²SCAN+rVV10": 0.35, "RPBE": 0.48}, {"member": "50%: a vacancy of O, with Si₀.₅Ge₀.₅", "note": "In HSE06 and r²SCAN the step between the relaxed ends differs from its name, as Si98–O209 is bonded at both ends. In r²SCAN another route's start, with the reactants placed otherwise, lies 0.14 eV under this one's, so the barrier from there is that much higher.", "HSE06": 0.3, "HISS": 0.28, "r²SCAN": 0.32, "r²SCAN+rVV10": 0.32, "RPBE": 0.44}], "agreement": {"margin": 0.05, "all methods": {"on_each_member's_sign": {"agree": 3, "disagree": 0}, "on_each_pair's_order": {"agree": 0, "disagree": 0, "too_close_to_tell": 3}}, "HISS against HSE06": {"on_each_member's_sign": {"agree": 3, "disagree": 0}, "on_each_pair's_order": {"agree": 0, "disagree": 0, "too_close_to_tell": 3}, "mean_difference": -0.02, "mean_absolute_difference_as_percent_of_the_mean_size": 6.3, "mean_absolute_difference_in_changes_between_members_as_percent_of_their_mean_size": null}, "r²SCAN against HSE06": {"on_each_member's_sign": {"agree": 3, "disagree": 0}, "on_each_pair's_order": {"agree": 0, "disagree": 0, "too_close_to_tell": 3}, "mean_difference": 0.02, "mean_absolute_difference_as_percent_of_the_mean_size": 6.3, "mean_absolute_difference_in_changes_between_members_as_percent_of_their_mean_size": null}, "r²SCAN+rVV10 against HSE06": {"on_each_member's_sign": {"agree": 3, "disagree": 0}, "on_each_pair's_order": {"agree": 0, "disagree": 0, "too_close_to_tell": 3}, "mean_difference": 0.02, "mean_absolute_difference_as_percent_of_the_mean_size": 6.3, "mean_absolute_difference_in_changes_between_members_as_percent_of_their_mean_size": null}, "RPBE against HSE06": {"on_each_member's_sign": {"agree": 3, "disagree": 0}, "on_each_pair's_order": {"agree": 0, "disagree": 0, "too_close_to_tell": 3}, "mean_difference": 0.147, "mean_absolute_difference_as_percent_of_the_mean_size": 46.3, "mean_absolute_difference_in_changes_between_members_as_percent_of_their_mean_size": null}}}, {"quantity": "the reverse barrier, in eV", "methods_and_checks": [{"for": ["0%: a vacancy of O, with Si"], "about": "Plane-wave PAW DFT, with waves that fade out about a cutoff of 510 eV and end at 561, the one k-point (¼, ¼, ¼) and 0.01 eV of Gaussian smearing. A learned potential proposed each route, and r²SCAN and HSE06 each relaxed its ends and its elastic band, unless a member's note says otherwise. The other hybrids are single points on HSE06's path, and the other functionals on r²SCAN's. Each member has its own lowest route, so the partner atoms can differ, as well as what the series changes. A route has a start and an end. Each is this route's own local minimum, with the reactants or the products side by side, and their lowest form can lie well under it. A site alone was relaxed once from the clean stack's structure, with no search for lower forms. Against 10 measured activation energies of H₂'s reaction with dangling bonds and of the H's loss, with zero-point terms, HSE06 was 0.35 eV off on average (16% of their size). That missed our marks, but beat predicting no change between like cases. The others' mean misses were: HISS 0.36 eV (17%), r²SCAN 0.39 eV (18%). At the Si and Ge of a channel, its barriers counted from H₂ in the gas were on average 0.33 eV too low (21%), and its energies to free an H atom 0.48 eV too high (18%). Some of the measured barriers count from H₂ dissolved in the oxide, which could move that first error by 0.1 eV (6%) either way. Those are all in Si, SiGe, SiC or SiO₂, and no other material's, passivant's or step's energy was checked. On SiO₂ on Si(001) (model 3): The disorder of so small a cell leaves a built-in field of about 0.5 V/nm in the film, in HSE06, which shifts its levels with depth."}, {"for": ["25%: a vacancy of O, with Si₀.₇₅Ge₀.₂₅"], "about": "Plane-wave PAW DFT, with waves that fade out about a cutoff of 510 eV and end at 561, the one k-point (¼, ¼, ¼) and 0.01 eV of Gaussian smearing. A learned potential proposed each route, and r²SCAN and HSE06 each relaxed its ends and its elastic band, unless a member's note says otherwise. The other hybrids are single points on HSE06's path, and the other functionals on r²SCAN's. Each member has its own lowest route, so the partner atoms can differ, as well as what the series changes. A route has a start and an end. Each is this route's own local minimum, with the reactants or the products side by side, and their lowest form can lie well under it. A site alone was relaxed once from the clean stack's structure, with no search for lower forms. Against 10 measured activation energies of H₂'s reaction with dangling bonds and of the H's loss, with zero-point terms, HSE06 was 0.35 eV off on average (16% of their size). That missed our marks, but beat predicting no change between like cases. The others' mean misses were: HISS 0.36 eV (17%), r²SCAN 0.39 eV (18%). At the Si and Ge of a channel, its barriers counted from H₂ in the gas were on average 0.33 eV too low (21%), and its energies to free an H atom 0.48 eV too high (18%). Some of the measured barriers count from H₂ dissolved in the oxide, which could move that first error by 0.1 eV (6%) either way. Those are all in Si, SiGe, SiC or SiO₂, and no other material's, passivant's or step's energy was checked. On SiO₂ on strained Si₀.₇₅Ge₀.₂₅(001): The disorder of so small a cell leaves a built-in field of about 0.5 V/nm in the film, in HSE06, which shifts its levels with depth. The alloy's order has two planes of pure Si and two of half Ge in turn, which a trend with depth will follow. The three planes beside interface 2 have no Ge."}, {"for": ["50%: a vacancy of O, with Si₀.₅Ge₀.₅"], "about": "Plane-wave PAW DFT, with waves that fade out about a cutoff of 510 eV and end at 561, the one k-point (¼, ¼, ¼) and 0.01 eV of Gaussian smearing. A learned potential proposed each route, and r²SCAN and HSE06 each relaxed its ends and its elastic band, unless a member's note says otherwise. The other hybrids are single points on HSE06's path, and the other functionals on r²SCAN's. Each member has its own lowest route, so the partner atoms can differ, as well as what the series changes. A route has a start and an end. Each is this route's own local minimum, with the reactants or the products side by side, and their lowest form can lie well under it. A site alone was relaxed once from the clean stack's structure, with no search for lower forms. Against 10 measured activation energies of H₂'s reaction with dangling bonds and of the H's loss, with zero-point terms, HSE06 was 0.35 eV off on average (16% of their size). That missed our marks, but beat predicting no change between like cases. The others' mean misses were: HISS 0.36 eV (17%), r²SCAN 0.39 eV (18%). At the Si and Ge of a channel, its barriers counted from H₂ in the gas were on average 0.33 eV too low (21%), and its energies to free an H atom 0.48 eV too high (18%). Some of the measured barriers count from H₂ dissolved in the oxide, which could move that first error by 0.1 eV (6%) either way. Those are all in Si, SiGe, SiC or SiO₂, and no other material's, passivant's or step's energy was checked. On SiO₂ on strained Si₀.₅Ge₀.₅(001): The disorder of so small a cell leaves a built-in field of about 0.5 V/nm in the film, in HSE06, which shifts its levels with depth."}], "members": [{"member": "0%: a vacancy of O, with Si", "note": "In HSE06 and r²SCAN the step between the relaxed ends differs from its name, as Si98–O209 is bonded at both ends. In r²SCAN another route's start, with the reactants placed otherwise, lies 0.17 eV under this one's, so the barrier from there is that much higher.", "HSE06": 1.4, "HISS": 1.61, "r²SCAN": 1.46, "r²SCAN+rVV10": 1.42, "RPBE": 1.25}, {"member": "25%: a vacancy of O, with Si₀.₇₅Ge₀.₂₅", "note": "In HSE06 and r²SCAN the step between the relaxed ends differs from its name, as Si98–O209 is bonded at both ends. In r²SCAN another route's start, with the reactants placed otherwise, lies 0.15 eV under this one's, so the barrier from there is that much higher.", "HSE06": 1.42, "HISS": 1.63, "r²SCAN": 1.51, "r²SCAN+rVV10": 1.47, "RPBE": 1.29}, {"member": "50%: a vacancy of O, with Si₀.₅Ge₀.₅", "note": "In HSE06 and r²SCAN the step between the relaxed ends differs from its name, as Si98–O209 is bonded at both ends. In r²SCAN another route's start, with the reactants placed otherwise, lies 0.14 eV under this one's, so the barrier from there is that much higher.", "HSE06": 1.44, "HISS": 1.64, "r²SCAN": 1.52, "r²SCAN+rVV10": 1.49, "RPBE": 1.3}], "agreement": {"margin": 0.05, "all methods": {"on_each_member's_sign": {"agree": 3, "disagree": 0}, "on_each_pair's_order": {"agree": 0, "disagree": 0, "too_close_to_tell": 3}}, "HISS against HSE06": {"on_each_member's_sign": {"agree": 3, "disagree": 0}, "on_each_pair's_order": {"agree": 0, "disagree": 0, "too_close_to_tell": 3}, "mean_difference": 0.207, "mean_absolute_difference_as_percent_of_the_mean_size": 14.6, "mean_absolute_difference_in_changes_between_members_as_percent_of_their_mean_size": null}, "r²SCAN against HSE06": {"on_each_member's_sign": {"agree": 3, "disagree": 0}, "on_each_pair's_order": {"agree": 0, "disagree": 0, "too_close_to_tell": 3}, "mean_difference": 0.0767, "mean_absolute_difference_as_percent_of_the_mean_size": 5.4, "mean_absolute_difference_in_changes_between_members_as_percent_of_their_mean_size": null}, "r²SCAN+rVV10 against HSE06": {"on_each_member's_sign": {"agree": 3, "disagree": 0}, "on_each_pair's_order": {"agree": 0, "disagree": 0, "too_close_to_tell": 3}, "mean_difference": 0.04, "mean_absolute_difference_as_percent_of_the_mean_size": 2.8, "mean_absolute_difference_in_changes_between_members_as_percent_of_their_mean_size": null}, "RPBE against HSE06": {"on_each_member's_sign": {"agree": 3, "disagree": 0}, "on_each_pair's_order": {"agree": 0, "disagree": 0, "too_close_to_tell": 3}, "mean_difference": -0.14, "mean_absolute_difference_as_percent_of_the_mean_size": 9.9, "mean_absolute_difference_in_changes_between_members_as_percent_of_their_mean_size": null}}}, {"quantity": "the reaction energy, in eV", "methods_and_checks": [{"for": ["0%: a vacancy of O, with Si"], "about": "Plane-wave PAW DFT, with waves that fade out about a cutoff of 510 eV and end at 561, the one k-point (¼, ¼, ¼) and 0.01 eV of Gaussian smearing. A learned potential proposed each route, and r²SCAN and HSE06 each relaxed its ends and its elastic band, unless a member's note says otherwise. The other hybrids are single points on HSE06's path, and the other functionals on r²SCAN's. Each member has its own lowest route, so the partner atoms can differ, as well as what the series changes. A route has a start and an end. Each is this route's own local minimum, with the reactants or the products side by side, and their lowest form can lie well under it. A site alone was relaxed once from the clean stack's structure, with no search for lower forms. Against 10 measured activation energies of H₂'s reaction with dangling bonds and of the H's loss, with zero-point terms, HSE06 was 0.35 eV off on average (16% of their size). That missed our marks, but beat predicting no change between like cases. The others' mean misses were: HISS 0.36 eV (17%), r²SCAN 0.39 eV (18%). At the Si and Ge of a channel, its barriers counted from H₂ in the gas were on average 0.33 eV too low (21%), and its energies to free an H atom 0.48 eV too high (18%). Some of the measured barriers count from H₂ dissolved in the oxide, which could move that first error by 0.1 eV (6%) either way. Those are all in Si, SiGe, SiC or SiO₂, and no other material's, passivant's or step's energy was checked. On SiO₂ on Si(001) (model 3): The disorder of so small a cell leaves a built-in field of about 0.5 V/nm in the film, in HSE06, which shifts its levels with depth."}, {"for": ["25%: a vacancy of O, with Si₀.₇₅Ge₀.₂₅"], "about": "Plane-wave PAW DFT, with waves that fade out about a cutoff of 510 eV and end at 561, the one k-point (¼, ¼, ¼) and 0.01 eV of Gaussian smearing. A learned potential proposed each route, and r²SCAN and HSE06 each relaxed its ends and its elastic band, unless a member's note says otherwise. The other hybrids are single points on HSE06's path, and the other functionals on r²SCAN's. Each member has its own lowest route, so the partner atoms can differ, as well as what the series changes. A route has a start and an end. Each is this route's own local minimum, with the reactants or the products side by side, and their lowest form can lie well under it. A site alone was relaxed once from the clean stack's structure, with no search for lower forms. Against 10 measured activation energies of H₂'s reaction with dangling bonds and of the H's loss, with zero-point terms, HSE06 was 0.35 eV off on average (16% of their size). That missed our marks, but beat predicting no change between like cases. The others' mean misses were: HISS 0.36 eV (17%), r²SCAN 0.39 eV (18%). At the Si and Ge of a channel, its barriers counted from H₂ in the gas were on average 0.33 eV too low (21%), and its energies to free an H atom 0.48 eV too high (18%). Some of the measured barriers count from H₂ dissolved in the oxide, which could move that first error by 0.1 eV (6%) either way. Those are all in Si, SiGe, SiC or SiO₂, and no other material's, passivant's or step's energy was checked. On SiO₂ on strained Si₀.₇₅Ge₀.₂₅(001): The disorder of so small a cell leaves a built-in field of about 0.5 V/nm in the film, in HSE06, which shifts its levels with depth. The alloy's order has two planes of pure Si and two of half Ge in turn, which a trend with depth will follow. The three planes beside interface 2 have no Ge."}, {"for": ["50%: a vacancy of O, with Si₀.₅Ge₀.₅"], "about": "Plane-wave PAW DFT, with waves that fade out about a cutoff of 510 eV and end at 561, the one k-point (¼, ¼, ¼) and 0.01 eV of Gaussian smearing. A learned potential proposed each route, and r²SCAN and HSE06 each relaxed its ends and its elastic band, unless a member's note says otherwise. The other hybrids are single points on HSE06's path, and the other functionals on r²SCAN's. Each member has its own lowest route, so the partner atoms can differ, as well as what the series changes. A route has a start and an end. Each is this route's own local minimum, with the reactants or the products side by side, and their lowest form can lie well under it. A site alone was relaxed once from the clean stack's structure, with no search for lower forms. Against 10 measured activation energies of H₂'s reaction with dangling bonds and of the H's loss, with zero-point terms, HSE06 was 0.35 eV off on average (16% of their size). That missed our marks, but beat predicting no change between like cases. The others' mean misses were: HISS 0.36 eV (17%), r²SCAN 0.39 eV (18%). At the Si and Ge of a channel, its barriers counted from H₂ in the gas were on average 0.33 eV too low (21%), and its energies to free an H atom 0.48 eV too high (18%). Some of the measured barriers count from H₂ dissolved in the oxide, which could move that first error by 0.1 eV (6%) either way. Those are all in Si, SiGe, SiC or SiO₂, and no other material's, passivant's or step's energy was checked. On SiO₂ on strained Si₀.₅Ge₀.₅(001): The disorder of so small a cell leaves a built-in field of about 0.5 V/nm in the film, in HSE06, which shifts its levels with depth."}], "members": [{"member": "0%: a vacancy of O, with Si", "note": "In HSE06 and r²SCAN the step between the relaxed ends differs from its name, as Si98–O209 is bonded at both ends. In r²SCAN another route's start, with the reactants placed otherwise, lies 0.17 eV under this one's, so the barrier from there is that much higher.", "HSE06": -1.09, "HISS": -1.31, "r²SCAN": -1.12, "r²SCAN+rVV10": -1.09, "RPBE": -0.78}, {"member": "25%: a vacancy of O, with Si₀.₇₅Ge₀.₂₅", "note": "In HSE06 and r²SCAN the step between the relaxed ends differs from its name, as Si98–O209 is bonded at both ends. In r²SCAN another route's start, with the reactants placed otherwise, lies 0.15 eV under this one's, so the barrier from there is that much higher.", "HSE06": -1.09, "HISS": -1.31, "r²SCAN": -1.15, "r²SCAN+rVV10": -1.12, "RPBE": -0.81}, {"member": "50%: a vacancy of O, with Si₀.₅Ge₀.₅", "note": "In HSE06 and r²SCAN the step between the relaxed ends differs from its name, as Si98–O209 is bonded at both ends. In r²SCAN another route's start, with the reactants placed otherwise, lies 0.14 eV under this one's, so the barrier from there is that much higher.", "HSE06": -1.14, "HISS": -1.36, "r²SCAN": -1.2, "r²SCAN+rVV10": -1.17, "RPBE": -0.85}], "agreement": {"margin": 0.05, "all methods": {"on_each_member's_sign": {"agree": 3, "disagree": 0}, "on_each_pair's_order": {"agree": 0, "disagree": 0, "too_close_to_tell": 3}}, "HISS against HSE06": {"on_each_member's_sign": {"agree": 3, "disagree": 0}, "on_each_pair's_order": {"agree": 0, "disagree": 0, "too_close_to_tell": 3}, "mean_difference": -0.22, "mean_absolute_difference_as_percent_of_the_mean_size": 19.9, "mean_absolute_difference_in_changes_between_members_as_percent_of_their_mean_size": null}, "r²SCAN against HSE06": {"on_each_member's_sign": {"agree": 3, "disagree": 0}, "on_each_pair's_order": {"agree": 0, "disagree": 0, "too_close_to_tell": 3}, "mean_difference": -0.05, "mean_absolute_difference_as_percent_of_the_mean_size": 4.5, "mean_absolute_difference_in_changes_between_members_as_percent_of_their_mean_size": null}, "r²SCAN+rVV10 against HSE06": {"on_each_member's_sign": {"agree": 3, "disagree": 0}, "on_each_pair's_order": {"agree": 0, "disagree": 0, "too_close_to_tell": 3}, "mean_difference": -0.02, "mean_absolute_difference_as_percent_of_the_mean_size": 1.8, "mean_absolute_difference_in_changes_between_members_as_percent_of_their_mean_size": null}, "RPBE against HSE06": {"on_each_member's_sign": {"agree": 3, "disagree": 0}, "on_each_pair's_order": {"agree": 0, "disagree": 0, "too_close_to_tell": 3}, "mean_difference": 0.293, "mean_absolute_difference_as_percent_of_the_mean_size": 26.5, "mean_absolute_difference_in_changes_between_members_as_percent_of_their_mean_size": null}}}, {"quantity": "the top's height over the separated reactants, with the site neutral, any molecule in the gas and any carrier at the band edge of the material that each member names, in eV", "methods_and_checks": [{"for": ["0%: a vacancy of O, with Si"], "about": "Plane-wave PAW DFT, with waves that fade out about a cutoff of 510 eV and end at 561, the one k-point (¼, ¼, ¼) and 0.01 eV of Gaussian smearing. A learned potential proposed each route, and r²SCAN and HSE06 each relaxed its ends and its elastic band, unless a member's note says otherwise. The other hybrids are single points on HSE06's path, and the other functionals on r²SCAN's. Each member has its own lowest route, so the partner atoms can differ, as well as what the series changes. A route has a start and an end. Each is this route's own local minimum, with the reactants or the products side by side, and their lowest form can lie well under it. A site alone was relaxed once from the clean stack's structure, with no search for lower forms. Against 10 measured activation energies of H₂'s reaction with dangling bonds and of the H's loss, with zero-point terms, HSE06 was 0.35 eV off on average (16% of their size). That missed our marks, but beat predicting no change between like cases. The others' mean misses were: HISS 0.36 eV (17%), r²SCAN 0.39 eV (18%). At the Si and Ge of a channel, its barriers counted from H₂ in the gas were on average 0.33 eV too low (21%), and its energies to free an H atom 0.48 eV too high (18%). Some of the measured barriers count from H₂ dissolved in the oxide, which could move that first error by 0.1 eV (6%) either way. Those are all in Si, SiGe, SiC or SiO₂, and no other material's, passivant's or step's energy was checked. On SiO₂ on Si(001) (model 3): The disorder of so small a cell leaves a built-in field of about 0.5 V/nm in the film, in HSE06, which shifts its levels with depth."}, {"for": ["25%: a vacancy of O, with Si₀.₇₅Ge₀.₂₅"], "about": "Plane-wave PAW DFT, with waves that fade out about a cutoff of 510 eV and end at 561, the one k-point (¼, ¼, ¼) and 0.01 eV of Gaussian smearing. A learned potential proposed each route, and r²SCAN and HSE06 each relaxed its ends and its elastic band, unless a member's note says otherwise. The other hybrids are single points on HSE06's path, and the other functionals on r²SCAN's. Each member has its own lowest route, so the partner atoms can differ, as well as what the series changes. A route has a start and an end. Each is this route's own local minimum, with the reactants or the products side by side, and their lowest form can lie well under it. A site alone was relaxed once from the clean stack's structure, with no search for lower forms. Against 10 measured activation energies of H₂'s reaction with dangling bonds and of the H's loss, with zero-point terms, HSE06 was 0.35 eV off on average (16% of their size). That missed our marks, but beat predicting no change between like cases. The others' mean misses were: HISS 0.36 eV (17%), r²SCAN 0.39 eV (18%). At the Si and Ge of a channel, its barriers counted from H₂ in the gas were on average 0.33 eV too low (21%), and its energies to free an H atom 0.48 eV too high (18%). Some of the measured barriers count from H₂ dissolved in the oxide, which could move that first error by 0.1 eV (6%) either way. Those are all in Si, SiGe, SiC or SiO₂, and no other material's, passivant's or step's energy was checked. On SiO₂ on strained Si₀.₇₅Ge₀.₂₅(001): The disorder of so small a cell leaves a built-in field of about 0.5 V/nm in the film, in HSE06, which shifts its levels with depth. The alloy's order has two planes of pure Si and two of half Ge in turn, which a trend with depth will follow. The three planes beside interface 2 have no Ge."}, {"for": ["50%: a vacancy of O, with Si₀.₅Ge₀.₅"], "about": "Plane-wave PAW DFT, with waves that fade out about a cutoff of 510 eV and end at 561, the one k-point (¼, ¼, ¼) and 0.01 eV of Gaussian smearing. A learned potential proposed each route, and r²SCAN and HSE06 each relaxed its ends and its elastic band, unless a member's note says otherwise. The other hybrids are single points on HSE06's path, and the other functionals on r²SCAN's. Each member has its own lowest route, so the partner atoms can differ, as well as what the series changes. A route has a start and an end. Each is this route's own local minimum, with the reactants or the products side by side, and their lowest form can lie well under it. A site alone was relaxed once from the clean stack's structure, with no search for lower forms. Against 10 measured activation energies of H₂'s reaction with dangling bonds and of the H's loss, with zero-point terms, HSE06 was 0.35 eV off on average (16% of their size). That missed our marks, but beat predicting no change between like cases. The others' mean misses were: HISS 0.36 eV (17%), r²SCAN 0.39 eV (18%). At the Si and Ge of a channel, its barriers counted from H₂ in the gas were on average 0.33 eV too low (21%), and its energies to free an H atom 0.48 eV too high (18%). Some of the measured barriers count from H₂ dissolved in the oxide, which could move that first error by 0.1 eV (6%) either way. Those are all in Si, SiGe, SiC or SiO₂, and no other material's, passivant's or step's energy was checked. On SiO₂ on strained Si₀.₅Ge₀.₅(001): The disorder of so small a cell leaves a built-in field of about 0.5 V/nm in the film, in HSE06, which shifts its levels with depth."}], "members": [{"member": "0%: a vacancy of O, with Si", "note": "In HSE06 and r²SCAN the step between the relaxed ends differs from its name, as Si98–O209 is bonded at both ends. In r²SCAN another route's start, with the reactants placed otherwise, lies 0.17 eV under this one's, so the barrier from there is that much higher.", "HSE06": 0.44, "HISS": 0.4, "r²SCAN": 0.25, "r²SCAN+rVV10": 0.03, "RPBE": 1.07}, {"member": "25%: a vacancy of O, with Si₀.₇₅Ge₀.₂₅", "note": "In HSE06 and r²SCAN the step between the relaxed ends differs from its name, as Si98–O209 is bonded at both ends. In r²SCAN another route's start, with the reactants placed otherwise, lies 0.15 eV under this one's, so the barrier from there is that much higher.", "HSE06": 0.44, "HISS": 0.4, "r²SCAN": 0.25, "r²SCAN+rVV10": 0.04, "RPBE": 1.06}, {"member": "50%: a vacancy of O, with Si₀.₅Ge₀.₅", "note": "In HSE06 and r²SCAN the step between the relaxed ends differs from its name, as Si98–O209 is bonded at both ends. In r²SCAN another route's start, with the reactants placed otherwise, lies 0.14 eV under this one's, so the barrier from there is that much higher.", "HSE06": 0.4, "HISS": 0.36, "r²SCAN": 0.22, "r²SCAN+rVV10": 0.0, "RPBE": 1.02}], "agreement": {"margin": 0.05, "all methods": {"on_each_member's_sign": {"agree": 0, "disagree": 0, "too_close_to_tell": 3}, "on_each_pair's_order": {"agree": 0, "disagree": 0, "too_close_to_tell": 3}}, "HISS against HSE06": {"on_each_member's_sign": {"agree": 3, "disagree": 0}, "on_each_pair's_order": {"agree": 0, "disagree": 0, "too_close_to_tell": 3}, "mean_difference": -0.04, "mean_absolute_difference_as_percent_of_the_mean_size": 9.4, "mean_absolute_difference_in_changes_between_members_as_percent_of_their_mean_size": null}, "r²SCAN against HSE06": {"on_each_member's_sign": {"agree": 3, "disagree": 0}, "on_each_pair's_order": {"agree": 0, "disagree": 0, "too_close_to_tell": 3}, "mean_difference": -0.187, "mean_absolute_difference_as_percent_of_the_mean_size": 43.8, "mean_absolute_difference_in_changes_between_members_as_percent_of_their_mean_size": null}, "r²SCAN+rVV10 against HSE06": {"on_each_member's_sign": {"agree": 0, "disagree": 0, "too_close_to_tell": 3}, "on_each_pair's_order": {"agree": 0, "disagree": 0, "too_close_to_tell": 3}, "mean_difference": -0.403, "mean_absolute_difference_as_percent_of_the_mean_size": 94.5, "mean_absolute_difference_in_changes_between_members_as_percent_of_their_mean_size": null}, "RPBE against HSE06": {"on_each_member's_sign": {"agree": 3, "disagree": 0}, "on_each_pair's_order": {"agree": 0, "disagree": 0, "too_close_to_tell": 3}, "mean_difference": 0.623, "mean_absolute_difference_as_percent_of_the_mean_size": 146.1, "mean_absolute_difference_in_changes_between_members_as_percent_of_their_mean_size": null}}}]}